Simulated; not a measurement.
{"title": "Infrared bands before and after a step. SiCl₂(g) → SiCl₂*, at the two atoms of one dimer (bare Si and bare Si) on Si(001)-2×1", "sort": "addition to dangling bonds", "process": "epitaxy on Si from the vapour, or its doping, pretreatment or contamination", "equation": "SiCl₂(g) → SiCl₂*", "surface": "Si(001)-2×1: rows of dimers, eight to a cell. It is clean. The site is the two atoms of one dimer (Si and Si), which are bare. In the equation, * marks a group on the surface.", "molecules": ["dichlorosilylene"], "series": [{"series": "addition to dangling bonds, as the reaction changes (crystal: Si; face: (001)-2×1; cover of the other sites: none; at the two atoms of one dimer (bare Si and bare Si))", "what_changes": "the reaction", "here": "SiCl₂(g) → SiCl₂*"}, {"series": "addition to dangling bonds, as the crystal changes (reaction: SiCl₂(g) → SiCl₂*; face: (001)-2×1; cover of the other sites: none; site: the two atoms of one dimer)", "what_changes": "the crystal", "here": "Si, at the two atoms of one dimer (bare Si and bare Si)"}, {"series": "addition to dangling bonds, as the face changes (reaction: SiCl₂(g) → SiCl₂*; crystal: Si; cover of the other sites: none)", "what_changes": "the face", "here": "(001)-2×1, at the two atoms of one dimer (bare Si and bare Si)"}, {"series": "addition to dangling bonds, as the cover of the other sites changes (reaction: SiCl₂(g) → SiCl₂*; crystal: Si; face: (001)-2×1; at the two atoms of one dimer (bare Si and bare Si))", "what_changes": "the cover of the other sites", "here": "none"}, {"series": "addition to dangling bonds, as the site changes (reaction: SiCl₂(g) → SiCl₂*; crystal: Si; face: (001)-2×1; cover of the other sites: none)", "what_changes": "the site", "here": "at the two atoms of one dimer (bare Si and bare Si)"}, {"series": "addition to dangling bonds, as the site's atoms change (reaction: SiCl₂(g) → SiCl₂*; crystal: Si; face: (001)-2×1; cover of the other sites: none; site: the two atoms of one dimer)", "what_changes": "the site's atoms", "here": "at the two atoms of one dimer (bare Si and bare Si)"}], "method": {"structures": "The slab has 7 atomic layers, and was built at the bulk's r²SCAN+rVV10 lattice constants. Its lowest two layers are held, as is the underside's ending of H. The top's reconstruction and cover were chosen, and weren't tested against others. A learned potential (or in a few steps a rule) proposed the step's product, and r²SCAN+rVV10 in our DFT code relaxed it and the surface before the step. Lower forms may exist. The periodic cell is 15.37 by 15.37 Å at 90°, with about 10 Å of vacuum along z. For this record each method relaxed all but the 64 held atoms again, in that same cell, by our quasi-Newton optimiser on VASP's forces, to 0.015 eV/Å unless a doubt says otherwise.", "dft": "Plane-wave PAW DFT in VASP 6.6.1, with a cutoff of 520 eV, the single k-point (0.25, 0.25), Gaussian smearing of 0.02 eV, a dipole correction, and no spin unless a note says so. A value is r²SCAN+rVV10's unless it names another method.", "vibrations": "Each method's force constants are from central differences of its forces, at ±0.03 Å, or ±0.015 Å for an H on C, N, O, F or another H. Only the atoms whose positions are listed move: the added and the reacting groups, some other groups whose bond to H the step stretches, shortens or turns, and some of the atoms that hold them. The others are held in place, and atoms that a translation of the slab relates share their constants.", "bands": "A band gathers nearby modes with one assignment, and gives their summed intensity and their mean wavenumber, weighted by the intensities of r²SCAN+rVV10's modes. Another method's modes, and those with every moving H replaced by D, are matched by overlap, and left out where that is poor. Modes under 300 cm⁻¹ aren't given, nor the slab's own, nor most that are dark because like groups move out of phase. A band's coupling is the kinetic energy that the held neighbours would have as free masses, as a share of its own. It's stated from 4%, where the band is less sure, and the band is left out from 8%, or from 30% for a ligand's own motion. Some that are given still lie among the slab's own phonons, and would mix with them.", "assignments": "Our code makes the assignments, by each bond's share of the potential energy and the bends' kinetic energies. Shares are rough for bends, and for bonds in a ring or a bridge, so a name with a share under half is unsure too. “On” lists a group's bonded neighbours, and a dash says nothing of a bond's order. Symmetric and antisymmetric compare a bridge's bonds to like atoms, and otherwise the like bonds of the atom that is named first. A force constant is the Cartesian one between the bond's two atoms, along the bond, and not a valence one.", "intensities": "An intensity is the usual double-harmonic one, per mole of cells, for only the named directions of the field. The normal one is from the slope of the whole cell's dipole, so it includes the slab's screening, and is that for a field in the vacuum. That slope is found from the forces in fields of ±0.1 V/Å. The in-plane one sums both directions, from PBEsol's Born charges by perturbation theory, with no dipole correction. These are rough on so few k-points, and what their sum misses zero by is taken off the slab's own heavy atoms. "}, "known_errors": ["Against 31 measured bands of groups on semiconductors, r²SCAN+rVV10's wavenumbers (with anharmonicity for stretches of H, and otherwise harmonic) are a median 0.6% off, or 12 cm⁻¹, with 12 too high. 30 are within 6%, and the worst is 7% off. Of 23 differences of 20 cm⁻¹ or more between like bands, 23 have the right sign, and their median error is 30%. That passed our marks, which were a median of 2.5%, nine in ten within 6%, four signs in five, and differences to 50%.", "Intensities weren't checked on surfaces. In 21 measured bands of 8 small gases, r²SCAN+rVV10's are a median 18% off, and lie between 0.7 and 1.6 times the measured ones, which are themselves unsure by 10 to 20%.", "On 10 structures, letting one more shell of atoms move moved the bands above 1200 cm⁻¹ by a median of under 0.1% (at most 0.9%), and moved or split the lower ones by a median 0.7% (at most 7.4%). The former's intensities of over 10 km/mol changed by a median of under 1% (at most 87%).", "On 10 structures, a cutoff of 800 eV with finer grids (or on a metal a finer k-mesh and semicore shells) moved the bands above 1200 cm⁻¹ by a median 0.4% (at most 0.9%), and moved or split the lower ones by a median 0.2% (at most 2.1%). The former's intensities of over 10 km/mol changed by a median 3% (at most 25%).", "Wavenumbers are unscaled, and are for this one structure at rest, with its periodic images moving in phase. Overtones, Fermi resonances, line widths, temperature, other conformers and sites, and coupling to groups that are held are all left out."], "after_the_step": {"moving_atoms": "Si₃Cl₂", "modes_given": "4 of 15", "bands": [{"assignment": "Si–Si stretch of Si on two Cl and two Si", "at": "Si145", "share_percent": 49, "mixed_with": "symmetric Si–Cl stretch of Cl on Si (43%)", "modes": 1, "harmonic_per_cm": {"r²SCAN+rVV10": 592, "rev-vdW-DF2": 564, "PBEsol": 576}, "normal_intensity_km_per_mol": {"r²SCAN+rVV10": 69, "rev-vdW-DF2": 61, "PBEsol": 65}, "in_plane_intensity_km_per_mol": {"PBEsol": 0.3}, "bond_Å": {"r²SCAN+rVV10": 2.315, "rev-vdW-DF2": 2.332, "PBEsol": 2.326}, "force_constant_eV_per_Å2": 8.8}, {"assignment": "antisymmetric Si–Cl stretch of Cl on Si", "at": "Cl146 Cl147", "modes": 1, "harmonic_per_cm": {"r²SCAN+rVV10": 573, "rev-vdW-DF2": 543, "PBEsol": 559}, "normal_intensity_km_per_mol": {"r²SCAN+rVV10": 0.0, "rev-vdW-DF2": 0.0, "PBEsol": 0.0}, "in_plane_intensity_km_per_mol": {"PBEsol": 110}, "bond_Å": {"r²SCAN+rVV10": 2.046, "rev-vdW-DF2": 2.068, "PBEsol": 2.056}, "force_constant_eV_per_Å2": 15.1}, {"assignment": "Si–Si stretch of Si on two Cl and two Si", "at": "Si145", "share_percent": 65, "mixed_with": "motion of the slab's own bonds (29%)", "coupling_percent": 5, "modes": 1, "harmonic_per_cm": {"r²SCAN+rVV10": 443, "rev-vdW-DF2": 426, "PBEsol": 424}, "normal_intensity_km_per_mol": {"r²SCAN+rVV10": 0.4, "rev-vdW-DF2": 0.5, "PBEsol": 0.8}, "in_plane_intensity_km_per_mol": {"PBEsol": 7.0}, "bond_Å": {"r²SCAN+rVV10": 2.314, "rev-vdW-DF2": 2.331, "PBEsol": 2.325}, "force_constant_eV_per_Å2": 8.8}, {"assignment": "symmetric Si–Cl stretch of Cl on Si", "at": "Cl146 Cl147", "share_percent": 42, "mixed_with": "motion of the slab's own bonds (39%); Si–Si stretch of Si on two Cl and two Si (18%)", "coupling_percent": 6, "modes": 1, "harmonic_per_cm": {"r²SCAN+rVV10": 405, "rev-vdW-DF2": 383, "PBEsol": 395}, "normal_intensity_km_per_mol": {"r²SCAN+rVV10": 13, "rev-vdW-DF2": 14, "PBEsol": 13}, "in_plane_intensity_km_per_mol": {"PBEsol": 0.4}, "bond_Å": {"r²SCAN+rVV10": 2.046, "rev-vdW-DF2": 2.068, "PBEsol": 2.056}, "force_constant_eV_per_Å2": 15.1}], "agreement": "rev-vdW-DF2's wavenumbers lie a mean 4.8% below r²SCAN+rVV10's, and it agrees on the order of 5 of 5 pairs of bands 20 to 200 cm⁻¹ apart. PBEsol's wavenumbers lie a mean 3.0% below r²SCAN+rVV10's, and it agrees on the order of 5 of 5 pairs of bands 20 to 200 cm⁻¹ apart.", "positions_Å": "Si11 8.43 7.69 13.64; Si12 10.89 7.69 13.64; Si145 9.65 7.69 15.60; Cl146 9.58 6.01 16.78; Cl147 9.58 9.36 16.78"}, "notes": ["No bands were calculated before the step, where the reacting site has only bare atoms."], "run_times": ["r²SCAN+rVV10 relaxation in VASP, after a rough warm-up in PBEsol (147 atoms): 1,086 s on 32 vCPUs (AMD EPYC).", "r²SCAN+rVV10 force constants and dipole derivatives by finite differences in VASP, after a rough warm-up in PBEsol, 2 runs (147 atoms): 2,300 to 10,821 s each on 32 vCPUs (AMD EPYC).", "r²SCAN+rVV10 forces in two fields along the normal in VASP, after a rough warm-up in PBEsol (147 atoms): 1,276 s on 32 vCPUs (Intel Xeon).", "rev-vdW-DF2 relaxation in VASP, after a rough warm-up in PBEsol (147 atoms): 974 s on 16 vCPUs (Intel Xeon).", "rev-vdW-DF2 force constants and dipole derivatives by finite differences in VASP, after a rough warm-up in PBEsol (147 atoms): 10,239 s on 16 vCPUs (AMD EPYC).", "rev-vdW-DF2 forces in two fields along the normal in VASP, after a rough warm-up in PBEsol (147 atoms): 1,337 s on 16 vCPUs (Intel Xeon).", "PBEsol relaxation in VASP, after a rough warm-up in PBEsol (147 atoms): 1,404 s on 16 vCPUs (AMD EPYC).", "PBEsol force constants and dipole derivatives by finite differences in VASP, after a rough warm-up in PBEsol (147 atoms): 6,991 s on 16 vCPUs (AMD EPYC).", "PBEsol Born charges by perturbation theory in VASP, after a rough warm-up in PBEsol (147 atoms): 2,876 s on 16 vCPUs (AMD EPYC).", "PBEsol forces in two fields along the normal in VASP, after a rough warm-up in PBEsol (147 atoms): 905 s on 16 vCPUs (AMD EPYC)."]}